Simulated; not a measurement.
{"title": "Selective deposition: Mo(NMe₂)₄ [tetrakis(dimethylamido)molybdenum] on a layer of the inhibitor SiMe₃(NMe₂) [(dimethylamino)trimethylsilane] on amorphous Al₂O₃ with 7.2 OH per nm²", "layer": {"each_molecule_binds_by": "SiMe₃(NMe₂) + H* → SiC₃H₉* + C₂H₇N", "molecules_in_the_full_cell": 3, "molecules_per_nm2": 2.7, "note": "The layer is taken as given here, whether or not it would form and last at a process's temperature."}, "notation": "A star marks what is bound to the surface, and an inhibitor's group is written as its formula in square brackets.", "series": [{"series": "Selective deposition: Mo(NMe₂)₄ [tetrakis(dimethylamido)molybdenum] on a layer of SiMe₃(NMe₂) [(dimethylamino)trimethylsilane] on each surface", "what_changes": "the surface"}, {"series": "Selective deposition: each precursor on a layer of SiMe₃(NMe₂) [(dimethylamino)trimethylsilane] on amorphous Al₂O₃ with 7.2 OH per nm²", "what_changes": "the precursor"}, {"series": "Selective deposition: Mo(NMe₂)₄ [tetrakis(dimethylamido)molybdenum] on a layer of each inhibitor on amorphous Al₂O₃ with 7.2 OH per nm²", "what_changes": "the inhibitor"}], "method": {"slab": "The slab was cut from a glass that the learned potential PET-MAD-S 1.6 quenched from the melt, and that r²SCAN+rVV10 relaxed to zero stress. Its lower part is held, and carries three split water molecules. That potential placed the water, and annealed the slab, and r²SCAN+rVV10 then chose among several forms. Learned potentials proposed the layer's packing. For this record DFT relaxed all but the 52 held atoms of the slab's 147 (Al₃₆Si₃C₉H₃₈O₆₁), in a periodic cell of 10.36 by 10.70 Å at 90° (1.11 nm²) that is 32.5 Å high. Those atoms and that height are the full layer's.", "dft": "Plane-wave PAW DFT, with a cutoff of 540 eV (around which the plane waves fade out), the Γ point alone, Gaussian smearing of 0.01 eV and a dipole correction. Each gas is one molecule in a box, at the same cutoff. Structures were converged on r²SCAN+rVV10's own forces, to 0.05 eV/Å, or at worst 0.1, unless a doubt says otherwise, by our optimiser, in which a learned potential only chooses the next point. Each energy is then a single point with a search for lower electronic states, magnetic ones included. The values in HSE06-D3(BJ), optB88-vdW and rev-vdW-DF2 are such single points on r²SCAN+rVV10's structures, and not those methods' own minima or saddles.", "search": "The structures were proposed by the potential PET-MAD (PET-MAD-S 1.6, learned from r²SCAN without spin), with D3(BJ) added. For binding, the whole precursor was dropped on the layer from up to 30 starts, and the lowest were briefly annealed with the layer. A reaction's own start counts as bound too, unless the potential's way in to it has a hump that would hinder it. A lower start behind such a hump is noted, or listed as a reaction if it binds by over 1.8 eV. Each search's energies count from the lowest, in DFT, of a few forms of the layer alone, among them any lower one that it had itself made. These reactions were searched, unless a note says otherwise: the sort that is fastest on the clean face and up to two others, at the roomiest places that the layer leaves, and the likeliest of a few sorts of attack on the inhibitor. For each, the precursor was lowered into the layer from up to 30 starts, held with its bonds half made, and annealed. The lowest structures were climbed to saddles, or scanned along those bonds. Where the top was low, the precursor was also drawn back out by stages, to look for a higher point on its way in. DFT then converged the best path's top and its products, but didn't follow the path between them. A saddle has a negative curvature in DFT along the reacting bonds, and may have soft unstable motions besides. Where none was reached, the top is a structure that springs held, without the springs' energy, which can lie above or below the true saddle. Where the way in has a top too, the values are for the one whose free energy at 500 K is estimated to be higher, and each rate takes whichever is higher by its own method and temperature. A second learned potential also annealed some of the best structures, and its structure is used where DFT found that clearly lower. Where that had lowered a saddle much, its products were also relaxed from there, and are given if they're clearly lower. A lower pose or path, or another reaction altogether, may exist.", "states": "All of these are r²SCAN+rVV10's, unless a key names another method. An atom's number is its place in the cell, and a bonded neighbour is any atom within about 1.3 times the sum of the covalent radii, which at a saddle can be a mere contact. Energies count from the surface before the step, with any arriving gas far away. Atoms' moments are Hirshfeld's. A slab's gap and edges are those of the whole thin slab at its k-points, surface states and underside included, so they aren't the material's own. The dipole is the whole cell's, and is positive where its positive end is on top. The room above a site is the mean distance to the inhibitors' nearest heavy atom from points 1.5, 3 and 4.5 Å above it, each counted up to 6 Å. Positions are those of the precursor and the atoms that hold it, with the vacuum along +z.", "rates": "Rates are by transition-state theory, from each named method's energies on r²SCAN+rVV10's structures, with a value for each temperature. The spread is the range of the methods' logarithms. rev-vdW-DF2 and optB88-vdW are close kin, so their agreement shows little. Gases are ideal, with their translation, rigid rotation, symmetry number and spin. Calculated vibrations are r²SCAN+rVV10's harmonic ones, of the whole molecule and of the surface's light atoms that it engages. A small imaginary one counts as real, and any under 50 cm⁻¹ is raised to that. Estimated vibrations come from a rule of ours, which turns a gas's rigid motions into soft vibrations and is fitted to calculated ones, so their prefactors are only typical ones. On 919 calculated states, most of them outside that fit, it misses the free energy's thermal part by 12% on average (about 13-fold in a rate at 280 °C), and by far more with bulky ligands, so it's shifted to match a like calculated state where there is one. For a bulky precursor that is bonded or reacting on an insulator's layer, that shift instead comes from fits of ours to how tightly its structure is held, made on about 4,000 calculated states. With each face left out in turn, they miss those states' thermal part by 5% on average (about threefold in a rate at 250 °C). They're less sure in the most crowded states, and at a top that is no saddle. Every site is taken to cover 0.2 nm², to match the calculated one, to ignore its neighbours and to trap each molecule that strikes it while it's empty. Desorption follows from that by detailed balance. “At once” marks a constant over kT/h, about 10¹³ s⁻¹, where this theory fails and no spread is given. A reaction's rate is how fast an unreacted site is converted for good, if that were its only reaction. A product can fall back until its by-product leaves, or until a further step uses it up, which is assumed to take a second. Only the time that a site spends unreacted is counted, so a rate can exceed that step's. A reaction with no barrier, whose product lies below the bound molecule, is taken straight from the gas, with no wait as that molecule, so its rate is an upper limit. The rate includes the wait for a molecule, so it can't exceed the collisions, and methods that all reach that limit may still differ on the barrier. Tunnelling, other conformers and a weakly bound molecule's free gliding are left out, so the spread isn't the whole error. These are single steps on an ideal face, and not rates of growth."}, "known_errors": ["A second check judged r²SCAN+rVV10's mean errors by pass marks that we fixed beforehand. Its measurements are mostly of small molecules, and its desorptions mostly of weakly bound ones, near 200 K. The 55 free-energy barriers to desorption from metals were 22% off, mostly too high, which passes, but is no better than guessing one value for all (rev-vdW-DF2 was 30% off, mostly too low, and misses). Without Au and Ag r²SCAN+rVV10's error is 32%, which would miss. The 31 on bare oxides and graphite were 18% off, which passes (rev-vdW-DF2 was 29% off, and misses). The 20 prefactors of desorption were 1.5 decades off, mostly too high, which only just passes, but is no better than guessing one value for all. The 16 free-energy barriers to a first reaction on metals were 26% off, mostly too low, which misses (rev-vdW-DF2 was 26% off, mostly too low, and misses). The 14 free-energy barriers to a layer's decomposition on metals were 51% off, mostly too high, which misses, and is no better than guessing one value for all (rev-vdW-DF2 was 50% off, and misses). The worst was four times too high, in a perfect layer that left its fragments no free site, and 3 more layers gave no value. The 10 chances that a precursor reacts at a collision were 4.2 decades off, too high in 8, which misses, and is no better than guessing one value for all (rev-vdW-DF2 was 4.0 decades off, too high in 8, and misses). About half of those references are our estimates from the dose that saturates a face, whereas the calculation is for its best site. The 12 chances that H₂ or CH₄ reacts at a collision with a metal were 1.6 decades off, too high in 12, which passes (rev-vdW-DF2 was 1.0 decades off, too high in 10, and passes). The 43 full layers' densities were 27% off, which misses. On metals the outcome was right for 42 of 43 molecules that react on heating, and 18 of 27 that leave whole, which misses. Another 5 of its slowest cases hadn't ended. No rate was checked for a precursor of Mo, Ru or Hf, on a native oxide, or for any precursor on a layer.", "The layer is one packing in a small periodic cell, on an ideal slab, and a missing molecule repeats in every cell. A real layer has a range of gaps, and boundaries and dirt, and can spread aside to make room. A co-reactant can also change it, as by hydrolysing a silane's remaining ligands. So these numbers don't say whether a real film grows. No barrier in a layer has been checked against a measurement.", "Forty cases on layers were searched again, from another seed and with twice the effort. In r²SCAN+rVV10, 76 bound states moved by 0.06 eV on average (5% of the binding), and three were lower by 0.2 to 0.9 eV. 126 reactions' tops moved by 0.15 eV (13% of their mean distance from the gas's level): 12 were lower by 0.2 to 1.3 eV, and 14 higher by 0.2 to 1.0. Both searches share their potentials and their rules for sites, and can miss the same path.", "Outside the rates, energies are electronic ones, extrapolated to no smearing, with no zero-point, thermal or entropy terms and no spin–orbit coupling. They hold for this slab and coverage, and the slab's size wasn't varied for this case.", "These are calculated steps on ideal slabs, and no forecast of whether or where a film grows, even where the methods agree. A rule that we built on such steps called 22 of 50 published cases of selective deposition rightly (44%), where always saying “no selectivity” gets 25.", "The Al₂O₃ slab isn't in its lowest form. The values here count from the slab as it was prepared, unless they say otherwise."], "doubts": ["This is one patch of 1.1 nm² of one glass, whose sites differ from each other and from other patches'."], "on_the_full_layer": {"doubts": ["Some of these results are doubtful; see the notes after them."], "the_layer_alone": {"room_above_the_roomiest_site_Å": 3.3, "gap_eV": {"r²SCAN+rVV10": 4.08, "HSE06-D3(BJ)": 4.98}, "band_edges_from_the_vacuum_eV": {"r²SCAN+rVV10": {"highest_filled": -6.45, "lowest_empty": -2.37}, "HSE06-D3(BJ)": {"highest_filled": -7.12, "lowest_empty": -2.15}}, "dipole_e_Å": -0.4}, "binding": {"value": {"quantity": "adsorption energy of the whole precursor, which is negative where it binds", "eV": {"r²SCAN+rVV10": -0.66, "HSE06-D3(BJ)": -0.75, "optB88-vdW": -0.94, "rev-vdW-DF2": -0.6}, "agreement": "The slab's 4 methods with dispersion agree on the sign, and span 0.34 eV, or 52% of r²SCAN+rVV10's value."}, "held_by": "no bond or hydrogen bond, going by distances", "shortest_distances_Å": {"its H to an inhibitor's H": 2.27}, "height_of_its_Mo_above_the_undisturbed_layer's_highest_heavy_atom_Å": 2.4, "bader_charge_of_the_bound_molecule_e": 0.0}, "reactions": [{"sort": "exchange of its NMe₂ with the face's O–H", "equation": "O–H* + Mo(NMe₂)₄ → O–Mo(NMe₂)₃* + HNMe₂", "outcome": "DFT converged a saddle, which in the learned potential leads from the whole precursor to the products. On the way in between the inhibitors, the potential found no hump that lay above both its own top of the reaction and a level 1.1 eV under the gas.", "values": [{"quantity": "energy of the saddle, from the layer and the gas apart", "eV": {"r²SCAN+rVV10": 1.68, "HSE06-D3(BJ)": 1.9, "optB88-vdW": 1.62, "rev-vdW-DF2": 2.14}, "agreement": "The slab's 4 methods with dispersion agree on the sign, and span 0.52 eV, or 31% of r²SCAN+rVV10's value."}, {"quantity": "barrier, from the bound precursor to the saddle", "eV": {"r²SCAN+rVV10": 2.34, "HSE06-D3(BJ)": 2.65, "optB88-vdW": 2.56, "rev-vdW-DF2": 2.74}, "agreement": "The slab's 4 methods with dispersion span 0.40 eV, or 17% of r²SCAN+rVV10's value."}, {"quantity": "that top less the same reaction's on the clean face, each from its own reactants apart, in its own cell and at its own best site, which needn't be the same one", "eV": {"r²SCAN+rVV10": 2.83, "HSE06-D3(BJ)": 2.92, "optB88-vdW": 2.85, "rev-vdW-DF2": 3.03}, "agreement": "The slab's 4 methods with dispersion agree on the sign, and span 0.20 eV, or 7% of r²SCAN+rVV10's value."}, {"quantity": "reaction energy with all the products on the surface, from the layer and the gas apart", "eV": {"r²SCAN+rVV10": 1.18, "HSE06-D3(BJ)": 1.4, "optB88-vdW": 1.09, "rev-vdW-DF2": 1.65}, "agreement": "The slab's 4 methods with dispersion agree on the sign, and span 0.56 eV, or 47% of r²SCAN+rVV10's value."}, {"quantity": "reaction energy with its last product in the gas, from the layer and the gas apart", "eV": {"r²SCAN+rVV10": 1.81, "HSE06-D3(BJ)": 1.85, "optB88-vdW": 1.5, "rev-vdW-DF2": 1.88}, "agreement": "The slab's 4 methods with dispersion agree on the sign, and span 0.38 eV, or 21% of r²SCAN+rVV10's value."}], "states": [{"state": "the reaction's top", "energy_eV": 1.68, "lengths_Å": {"H101–N150": 1.52, "Mo148–O100": 2.35, "O100–H101": 1.06, "Mo148–N150": 2.21}, "height_of_its_Mo_above_the_undisturbed_layer's_highest_heavy_atom_Å": 0.0, "other_changes_among_the_surface's_own_bonds": "Al63–O77 and Al75–O100 parted", "bonded_neighbours_Å": {"O100": "H101 1.06, Al84 1.75, Mo148 2.35", "H101": "O100 1.06", "N150": "C149 1.44, C151 1.45, Mo148 2.21"}, "bader_charges_e": {"O100": -1.48, "H101": 0.58, "Mo148": 1.98, "N150": -1.2}, "moments_muB": {"cell": 2.0, "Mo148": 1.58, "N177": 0.16}, "gap_eV": {"r²SCAN+rVV10": 0.28, "HSE06-D3(BJ)": 1.16}, "dipole_e_Å": -0.75}, {"state": "the products on the surface", "energy_eV": 1.18, "lengths_Å": {"H101–N150": 1.03, "Mo148–O100": 2.05, "O100–H101": 1.81, "Mo148–N150": 2.42}, "height_of_its_Mo_above_the_undisturbed_layer's_highest_heavy_atom_Å": -0.1, "other_changes_among_the_surface's_own_bonds": "Al63–O77 and Al75–O100 parted", "bonded_neighbours_Å": {"O100": "Al84 1.73, Mo148 2.05", "H101": "N150 1.03", "N150": "H101 1.03, C149 1.46, C151 1.46, Mo148 2.42"}, "bader_charges_e": {"O100": -1.49, "H101": 0.43, "Mo148": 2.02, "N150": -1.13}, "moments_muB": {"cell": 2.0, "Mo148": 1.56, "N177": 0.16}, "gap_eV": {"r²SCAN+rVV10": 0.12, "HSE06-D3(BJ)": 1.01}, "dipole_e_Å": -0.82}, {"state": "the surface without what leaves", "energy_eV": 1.81, "lengths_Å": {"Mo148–O100": 1.92}, "height_of_its_Mo_above_the_undisturbed_layer's_highest_heavy_atom_Å": -0.6, "other_changes_among_the_surface's_own_bonds": "Al63–O77 and Al75–O100 parted", "bonded_neighbours_Å": {"O100": "Al84 1.74, Mo148 1.92", "Mo148": "O100 1.92, N159 1.94, N177 1.97, N168 1.97"}, "bader_charges_e": {"O100": -1.43, "Mo148": 1.94}, "gap_eV": {"r²SCAN+rVV10": 0.04, "HSE06-D3(BJ)": 1.05}, "dipole_e_Å": -0.65}]}, {"sort": "an attack across the Si–O bond that anchors the inhibitor", "equation": "O–[C₃H₉Si]* + Mo(NMe₂)₄ → O–Mo(NMe₂)₃* + [C₃H₉Si]NMe₂"}], "not_searched": ["The clean face's reaction Mo(NMe₂)₄ → Mo(NMe₂)₃* + NMe₂*, with one of the face's OH pulled off it and onto the Mo in the product's settled form, so that the unit has no bond to the face wasn't searched here."], "rates": {"celsius": [150, 250, 350], "gas_pressure_Pa": 10, "log10_collisions_with_a_site_per_second": [4.2, 4.1, 4.1], "the_whole_molecule": {"vibrations": "estimated", "entropy_of_adsorption_J_per_mol_K_at_250_C_and_1_bar": -205, "desorption": {"log10_rate_constant_per_second": {"r²SCAN+rVV10": [12.1, "at once", "at once"], "rev-vdW-DF2": [12.8, "at once", "at once"], "optB88-vdW": [8.7, 10.6, 11.9], "HSE06-D3(BJ)": [11.0, 12.5, "at once"], "spread": [4.1, null, null]}}, "log10_share_of_sites_taken_if_it_did_not_react": {"r²SCAN+rVV10": [-8.0, -9.3, -10.1], "rev-vdW-DF2": [-8.6, -9.8, -10.6], "optB88-vdW": [-4.5, -6.5, -7.8], "HSE06-D3(BJ)": [-6.8, -8.4, -9.4], "spread": [4.1, 3.3, 2.8]}}, "reactions": [{"equation": "O–H* + Mo(NMe₂)₄ → O–Mo(NMe₂)₃* + HNMe₂", "vibrations": "estimated", "over_its_transition_state_from_the_bound_molecule": {"log10_prefactor_per_second_at_250_C": 10.2, "arrhenius_activation_energy_eV_at_250_C": {"r²SCAN+rVV10": 2.35, "rev-vdW-DF2": 2.75, "optB88-vdW": 2.57, "HSE06-D3(BJ)": 2.67}, "log10_rate_constant_per_second": {"r²SCAN+rVV10": [-17.9, -12.5, -8.9], "rev-vdW-DF2": [-22.6, -16.3, -12.1], "optB88-vdW": [-20.5, -14.6, -10.6], "HSE06-D3(BJ)": [-21.6, -15.5, -11.4], "spread": [4.7, 3.8, 3.2]}}, "log10_reverse_rate_constant_per_second": {"r²SCAN+rVV10": [8.1, 9.2, 9.9], "rev-vdW-DF2": [8.3, 9.3, 10.0], "optB88-vdW": [7.9, 9.0, 9.8], "HSE06-D3(BJ)": [8.1, 9.2, 9.9], "spread": [0.4, 0.3, 0.2]}, "desorption_of_its_by_product": {"log10_rate_constant_per_second": {"r²SCAN+rVV10": [11.9, "at once", "at once"], "rev-vdW-DF2": ["at once", "at once", "at once"], "optB88-vdW": ["at once", "at once", "at once"], "HSE06-D3(BJ)": ["at once", "at once", "at once"]}}, "log10_chance_that_a_colliding_molecule_reacts_before_it_leaves": {"r²SCAN+rVV10": [-30.0, -25.9, -23.1], "rev-vdW-DF2": [-35.4, -30.3, -26.7], "optB88-vdW": [-29.2, -25.2, -22.5], "HSE06-D3(BJ)": [-32.6, -28.0, -24.9], "spread": [6.2, 5.1, 4.2]}, "log10_rate_per_site_per_second_if_it_were_the_only_reaction": {"r²SCAN+rVV10": [-25.8, -21.8, -19.0], "rev-vdW-DF2": [-31.2, -26.1, -22.6], "optB88-vdW": [-25.0, -21.1, -18.4], "HSE06-D3(BJ)": [-28.4, -23.9, -20.7], "spread": [6.2, 5.0, 4.2]}}, {"equation": "O–[C₃H₉Si]* + Mo(NMe₂)₄ → O–Mo(NMe₂)₃* + [C₃H₉Si]NMe₂, where the inhibitor's group is in square brackets", "vibrations": "estimated", "over_its_transition_state_from_the_bound_molecule": {"log10_prefactor_per_second_at_250_C": 9.0, "arrhenius_activation_energy_eV_at_250_C": {"r²SCAN+rVV10": 2.22, "rev-vdW-DF2": 2.45, "optB88-vdW": 2.39, "HSE06-D3(BJ)": 2.55}, "log10_rate_constant_per_second": {"r²SCAN+rVV10": [-17.4, -12.4, -8.9], "rev-vdW-DF2": [-20.2, -14.6, -10.8], "optB88-vdW": [-19.5, -14.0, -10.3], "HSE06-D3(BJ)": [-21.3, -15.5, -11.6], "spread": [3.9, 3.1, 2.7]}}, "log10_reverse_rate_constant_per_second": {"r²SCAN+rVV10": [10.9, 11.5, 11.9], "rev-vdW-DF2": [10.5, 11.1, 11.6], "optB88-vdW": [9.7, 10.5, 11.0], "HSE06-D3(BJ)": [9.8, 10.6, 11.2], "spread": [1.2, 1.0, 0.9]}, "log10_chance_that_a_colliding_molecule_reacts_before_it_leaves": {"r²SCAN+rVV10": [-29.5, -25.8, -23.1], "rev-vdW-DF2": [-33.0, -28.5, -25.5], "optB88-vdW": [-28.2, -24.7, -22.2], "HSE06-D3(BJ)": [-32.3, -28.0, -25.0], "spread": [4.8, 3.8, 3.3]}, "log10_rate_per_site_per_second_if_it_were_the_only_reaction": {"r²SCAN+rVV10": [-25.3, -21.6, -19.0], "rev-vdW-DF2": [-28.8, -24.4, -21.4], "optB88-vdW": [-24.0, -20.5, -18.1], "HSE06-D3(BJ)": [-28.1, -23.9, -20.9], "spread": [4.8, 3.9, 3.3]}}]}, "notes_on_the_results": {"doubts": ["D3's coefficients for Mo switch near these structures, by a step of about 0.12 eV for each such atom, so HSE06-D3(BJ)'s values are less sure."]}}, "run_times": ["annealing of the layer with the learned potential PET-MAD and D3(BJ), 2 runs (135 to 147 atoms): 353 to 649 s each on 16 vCPUs (AMD EPYC, Intel Xeon).", "search for the precursor's poses on the layer with the learned potential PET-MAD and D3(BJ), 2 runs (172 to 184 atoms): 951 to 1,071 s each on 16 vCPUs (Intel Xeon).", "search for the precursor's reaction in the layer with the learned potential PET-MAD and D3(BJ), 4 runs (172 to 184 atoms): 2,668 to 3,459 s each on 16 vCPUs (AMD EPYC).", "r²SCAN+rVV10 relaxation of a molecule in the DFT code, with the learned potential PET-MAD choosing the steps (37 atoms): 172 s on 16 vCPUs (AMD EPYC).", "r²SCAN+rVV10 single point of a molecule in the DFT code, with a search for lower electronic states (37 atoms): 112 s on 16 vCPUs (AMD EPYC).", "r²SCAN+rVV10 relaxation, with the learned potential PET-MAD choosing the steps, 25 runs (135 to 184 atoms): 26 to 1,201 s each on 16 vCPUs (AMD EPYC, Intel Xeon).", "anneals by molecular dynamics, and relaxations with a learned potential, and not DFT, 6 runs (172 to 184 atoms): 68 to 210 s each on one shared H100.", "r²SCAN+rVV10 single point, with a search for lower electronic states, 19 runs (135 to 184 atoms): 59 to 2,362 s each on 16 vCPUs (AMD EPYC, Intel Xeon).", "r²SCAN+rVV10 search for a saddle in the DFT code, with the learned potential PET-MAD choosing the steps, 6 runs (172 to 184 atoms): 121 to 788 s each on 16 vCPUs (AMD EPYC, Intel Xeon).", "r²SCAN+rVV10 relaxation of a molecule in the DFT code, with the learned potential PET-MAD choosing the steps, 3 runs (10 to 22 atoms): 20 to 271 s each on 8 vCPUs (AMD EPYC, Intel Xeon).", "r²SCAN+rVV10 single point of a molecule in the DFT code, with a search for lower electronic states, 3 runs (10 to 22 atoms): 21 to 145 s each on 8 vCPUs (AMD EPYC, Intel Xeon).", "rev-vdW-DF2 single point, with a search for lower electronic states, 2 runs (135 to 147 atoms): 55 to 57 s each on 16 vCPUs (AMD EPYC).", "optB88-vdW single point, with a search for lower electronic states, 2 runs (135 to 147 atoms): 38 to 55 s each on 16 vCPUs (AMD EPYC).", "HSE06-D3(BJ) single point, with a search for lower electronic states, 2 runs (135 to 147 atoms): 15 to 18 s each on one H200.", "rev-vdW-DF2 single point of a molecule in the DFT code, with a search for lower electronic states (37 atoms): 73 s on 16 vCPUs (AMD EPYC).", "optB88-vdW single point of a molecule in the DFT code, with a search for lower electronic states (37 atoms): 75 s on 16 vCPUs (AMD EPYC).", "HSE06-D3(BJ) single point of a molecule in the DFT code, with a search for lower electronic states (37 atoms): 13 s on one H200.", "rev-vdW-DF2 single point of a molecule in the DFT code, with a search for lower electronic states, 3 runs (10 to 22 atoms): 14 to 105 s each on 8 vCPUs (AMD EPYC, Intel Xeon).", "optB88-vdW single point of a molecule in the DFT code, with a search for lower electronic states, 3 runs (10 to 22 atoms): 15 to 93 s each on 8 vCPUs (AMD EPYC, Intel Xeon).", "HSE06-D3(BJ) single point of a molecule in the DFT code, with a search for lower electronic states (10 atoms): 18 s on 8 vCPUs (AMD EPYC).", "HSE06-D3(BJ) single point of a molecule in the DFT code, with a search for lower electronic states, 2 runs (22 atoms): 28 to 86 s each on 16 vCPUs (AMD EPYC, Intel Xeon).", "rev-vdW-DF2 single points on 7 structures in the DFT code, with a search for lower electronic states (184 atoms): 950 s on 16 vCPUs (AMD EPYC).", "optB88-vdW single points on 7 structures in the DFT code, with a search for lower electronic states (184 atoms): 1,958 s on 16 vCPUs (Intel Xeon).", "HSE06-D3(BJ) single points on 7 structures in the DFT code, with a search for lower electronic states (184 atoms): 4,416 s on 16 vCPUs (AMD EPYC).", "rev-vdW-DF2 single points on 8 structures in the DFT code, with a search for lower electronic states (172 atoms): 4,811 s on 16 vCPUs (Intel Xeon).", "optB88-vdW single points on 8 structures in the DFT code, with a search for lower electronic states (172 atoms): 4,211 s on 16 vCPUs (Intel Xeon).", "HSE06-D3(BJ) single points on 8 structures in the DFT code, with a search for lower electronic states (172 atoms): 20,206 s on 16 vCPUs (Intel Xeon).", "r²SCAN+rVV10 force constants by finite differences in the DFT code, 5 runs (37 to 172 atoms): 242 to 2,406 s each on 16 vCPUs (AMD EPYC, Intel Xeon)."]}